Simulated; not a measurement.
{"formula": "Sc2ZrIr2", "space_group": "P-3m1", "property": "electric field gradients and quadrupole couplings", "method": {"name": "r²SCAN", "program": "dft", "known_error": "These runs use's own PAW data, which differ from the ground state's."}, "notes": ["The gradients are for atoms at rest. Vzz is the tensor's principal value of largest size. A coupling is the size of eQVzz/h, for the isotope's tabulated quadrupole moment Q (Stone, IAEA, INDC(NDS)-0833, 2021).", "Spin–orbit coupling is left out, which can move the gradients at and beside Ir. In our tests it moved some heavy elements' by next to nothing, and Bi's in Bi₂Se₃ by over half."], "caution": "Some of these results are doubtful; see the notes after them.", "structure": {"cell": {"a": 4.496, "c": 5.686}, "sites": [["Sc", "2d", "1/3", "2/3", 0.3467], ["Zr", "1a", 0, 0, 0], ["Ir", "2d", "1/3", "2/3", 0.8391]], "relaxed_in": "r²SCAN", "starting_structure": "a calculated one from the Alexandria database"}, "values": {"sites": {"Sc": {"Vzz_1e21_V_per_m2": -2.68, "asymmetry": 0.0, "isotope": "45Sc", "quadrupole_coupling_size_MHz": 14.3, "highest_NQR_line_MHz": 3.05}, "Zr": {"Vzz_1e21_V_per_m2": 9.47, "asymmetry": 0.0, "isotope": "91Zr", "quadrupole_coupling_size_MHz": 40.3, "highest_NQR_line_MHz": 12.1}, "Ir": {"Vzz_1e21_V_per_m2": -8.63, "asymmetry": 0.0, "Vzz_axis": "along c (towards a neighbouring Sc)", "isotope": "191Ir", "quadrupole_coupling_size_MHz": 170, "highest_NQR_line_MHz": 85.1}}}, "ground_state": {"method": "r²SCAN", "program": "dft", "energy_above_hull_meV_per_atom": 37, "magnetic_order": "none"}, "notes_on_the_results": {"notes": ["By Löwdin's projections in the DFT code, Ir's d orbitals hold 8.11 electrons, and dxy + dx²−y² − (dxz + dyz)/2 − dz² is −0.04, with z along the axis of Vzz. These counts move charge from anions to cations, so they compare only between sites with like neighbours, and to about 0.03 electron. A positive imbalance makes Vzz more positive, but uneven p orbitals, which aren't counted, often outweigh it.", "The gradient at Ir is less sure than the known error says.", "At Sc and Zr, a coarser mesh of k-points may change the gradient by up to a quarter, or by 0.04 × 10²¹ V/m² where it is small."]}, "run_times": {"this_property": ["r²SCAN single point with electric field gradients (5 atoms, 3,888 k-points): 73 s on 4 vCPUs (Intel Xeon).", "r²SCAN single point with electric field gradients on a coarser k-mesh as a check (5 atoms, 2,112 k-points): 45 s on 4 vCPUs (Intel Xeon).", "r²SCAN single point (5 atoms, 972 k-points): 12 s on 4 vCPUs (AMD EPYC).", "Together these used 8.7 vCPU-minutes."]}}